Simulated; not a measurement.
{"formula": "CuNb13O33", "space_group": "C2/m", "property": "spin–orbit splittings at the band edges", "method": {"name": "r²SCAN with spin–orbit coupling", "program": "dft", "known_error": "In our tests on 11 semiconductors with no atom heavier than tellurium, r²SCAN's split-off energies were typically 5% under the measured ones (in Carrier and Wei, arXiv:cond-mat/0403409), while its gaps are usually too narrow, and its spin splittings have had only one test against measurement (Sakano et al., arXiv:1205.3005)."}, "notes": ["The bands, and so the gap, were made self-consistent with spin–orbit coupling, with no atom moved.", "The crystal has an inversion, which with time reversal keeps every level twofold, so no band's spins are split.", "Coordinates of k are in the reciprocal axes of the conventional cell.", "The remaining notes are on the crystal's structure and ground state.", "r²SCAN binds monovalent Cu in oxides too weakly against divalent Cu and the metal, by about 0.1 eV for each Cu atom in our test against measurement. So it makes Cu₂O unstable against CuO and Cu, though the real one is stable.", "r²SCAN puts Cu's and Ag's filled d levels too high, so such a compound's gap is typically 0.8 to 1.5 eV too narrow, and can close."], "structure": {"cell": {"a": 22.618, "b": 3.811, "c": 15.502, "beta": 91.55}, "sites": [["Cu", "2a", 0, 0, 0], ["Nb", "2c", 0, 0, 0.5], ["Nb", "4i", 0.0694, 0, 0.7285], ["Nb", "4i", 0.088, 0, 0.1805], ["Nb", "4i", 0.1389, 0, 0.9665], ["Nb", "4i", 0.156, 0, 0.4082], ["Nb", "4i", 0.2242, 0, 0.6385], ["Nb", "4i", 0.2927, 0, 0.8726], ["O", "2d", 0, 0.5, 0.5], ["O", "4i", 0.0125, 0, 0.2116], ["O", "4i", 0.0345, 0, 0.6198], ["O", "4i", 0.0731, 0, 0.0487], ["O", "4i", 0.0825, 0, 0.453], ["O", "4i", 0.102, 0, 0.865], ["O", "4i", 0.129, 0, 0.2896], ["O", "4i", 0.1526, 0, 0.6931], ["O", "4i", 0.1821, 0, 0.1131], ["O", "4i", 0.1959, 0, 0.5267], ["O", "4i", 0.2235, 0, 0.9306], ["O", "4i", 0.2512, 0, 0.3624], ["O", "4i", 0.2664, 0, 0.7636], ["O", "4i", 0.3201, 0, 0.5989], ["O", "4i", 0.3455, 0, 0.0028], ["O", "4i", 0.3884, 0, 0.8336], ["O", "4i", 0.4294, 0, 0.2536]], "relaxed_in": "r²SCAN", "starting_structure": "a measured one from the Crystallography Open Database"}, "values": {"r²SCAN_gap_without_the_coupling_eV": 1.04, "r²SCAN_gap_with_the_coupling_eV": 1.0, "valence_top_at": "near k = (0.46, 0.5, −0.5)", "conduction_bottom_at": "Γ", "valence_spin_splitting_meV": 0, "valence_spin_splitting_coefficient_α_eV_Å": 0, "conduction_spin_splitting_meV": 0, "conduction_spin_splitting_coefficient_α_eV_Å": 0}, "ground_state": {"method": "r²SCAN", "program": "dft", "energy_above_hull_meV_per_atom": 3, "magnetic_order": "none"}, "notes_on_the_results": {"notes": ["Without the coupling, neither edge is a threefold level that lies clear of the other bands, so no split-off energy is given."]}, "run_times": {"this_property": ["r²SCAN+SOC single point with band energies (47 atoms, 20 k-points, with a search for the band edges over many further k-points): 73 min on 16 vCPUs (AMD EPYC)."]}}